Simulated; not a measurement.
{"material": "amorphous Sb₃₈Se₅₇S₅", "nominal_atomic_percent": {"S": 5.0, "Sb": 38.0, "Se": 57.0}, "how_its_cells_were_made": "A learned potential (a NEP) cooled 6 melts of about 100 atoms (starting temperature 1200 K) at 0.7 to 6.3 K/ps, under 0.3 GPa, and another, PET-MAD, annealed them. VASP, in r²SCAN+rVV10 without spin, then relaxed each glass's atoms and volume at 0 K. The melts were cooled under a load, which was chosen to bring six trial glasses near their measured densities. So fast a quench leaves more disorder than a real glass has, and the composition may really crystallise or unmix.", "cell": "Number 1 of 6. One cell's values scatter about the glass's.", "atoms_in_the_cell": {"S": 5, "Sb": 38, "Se": 57}, "structure": {"method": "A learned potential's quench, last relaxed in r²SCAN+rVV10 by our DFT code.", "cubic_cell_side_angstrom": 14.449, "positions_angstrom": {"S": [[7.92, 7.14, 13.08], [2.95, 5.07, 1.02], [8.92, 13.13, 12.54], [3.99, 8.68, 6.25], [1.17, 13.5, 12.07]], "Sb": [[7.62, 8.46, 2.0], [3.5, 3.01, 6.4], [11.61, 12.19, 6.67], [6.43, 6.52, 4.86], [11.35, 13.71, 12.73], [11.76, 8.95, 10.45], [5.93, 13.07, 2.79], [6.06, 12.03, 9.85], [1.25, 0.62, 4.25], [1.5, 6.71, 0.02], [9.29, 9.23, 13.46], [2.45, 7.97, 8.11], [0.2, 0.71, 7.84], [2.52, 0.75, 0.67], [0.48, 4.34, 11.83], [8.18, 0.84, 11.55], [7.91, 11.22, 5.89], [4.44, 4.21, 13.68], [3.97, 4.24, 10.07], [6.34, 2.81, 4.16], [14.13, 5.42, 3.31], [0.62, 10.33, 10.57], [3.02, 10.21, 1.34], [12.4, 2.2, 2.01], [14.0, 8.73, 5.74], [3.7, 11.07, 5.89], [9.88, 13.27, 3.17], [14.01, 12.76, 1.28], [8.69, 1.56, 0.34], [10.11, 7.15, 7.15], [7.26, 4.52, 7.86], [10.45, 3.48, 9.81], [9.66, 5.6, 13.92], [9.1, 0.53, 7.57], [7.62, 7.68, 10.2], [3.2, 0.23, 11.16], [3.94, 10.0, 12.14], [13.65, 9.08, 1.67]], "Se": [[0.84, 10.48, 14.27], [9.32, 12.15, 8.04], [10.47, 10.98, 4.64], [5.65, 12.38, 7.21], [2.31, 13.26, 2.5], [13.65, 5.48, 0.75], [14.36, 0.39, 13.33], [10.37, 0.68, 9.87], [12.52, 7.42, 3.97], [5.13, 1.53, 1.03], [3.49, 12.24, 10.12], [13.11, 0.02, 3.35], [5.11, 9.06, 10.02], [9.76, 3.34, 7.31], [4.22, 8.43, 14.33], [5.51, 1.08, 13.17], [4.46, 12.32, 0.2], [10.89, 1.84, 13.43], [0.71, 6.62, 6.62], [6.12, 2.3, 6.82], [5.41, 10.69, 3.87], [7.82, 13.75, 4.83], [7.92, 8.53, 7.67], [13.58, 2.27, 10.97], [11.46, 12.26, 0.47], [13.91, 11.03, 3.32], [9.82, 7.03, 1.63], [8.76, 9.93, 11.0], [0.4, 2.5, 5.93], [2.62, 1.15, 8.69], [11.92, 9.07, 7.37], [4.59, 5.66, 8.03], [1.39, 2.44, 2.33], [8.16, 4.63, 4.32], [11.64, 8.28, 13.0], [14.19, 7.89, 10.59], [6.4, 0.23, 9.77], [12.78, 11.49, 10.53], [7.31, 3.84, 10.28], [1.51, 4.92, 9.54], [11.25, 0.28, 6.1], [1.43, 7.89, 2.4], [8.03, 12.31, 1.52], [12.06, 3.94, 3.86], [9.83, 1.76, 2.69], [12.93, 3.36, 8.92], [5.98, 11.37, 13.08], [5.66, 6.85, 2.42], [7.78, 3.98, 0.21], [10.29, 6.42, 9.65], [3.77, 0.76, 5.02], [1.19, 10.36, 7.96], [4.21, 6.11, 11.9], [8.41, 8.32, 4.44], [4.29, 4.4, 4.2], [0.63, 13.24, 6.06], [2.4, 2.77, 12.67]]}}, "density": {"method": "The volume that VASP's r²SCAN+rVV10 gave after the learned potential's quench.", "known_error": "It was about 4% under the measured density in 32 chalcogenide glasses and films.", "g_per_cm3": 5.11}, "thermal_conductivity": {"method": "Calculated by the harmonic theory of Allen and Feldman, in r²SCAN+rVV10 without spin, by our plane-wave PAW DFT code. That relaxed the cell's atoms again at its volume, to 0.003 eV/Å, and found its force constants by perturbation theory, at 300 eV and Γ. They were interpolated to 4×4×4 wavevectors. The long-ranged forces of the Born charges are left out in this cell, where the filled and empty levels at that k-point, which may be a defect's, lie within 0.5 eV, and the levels there are smeared by 0.05 eV. A mode's diffusivity sums its couplings to the others by the heat flux, and we gave that sum's delta function a Gaussian's standard deviation of 0.34 meV, which is four spacings of the lower half of the modes. The modes have Bose–Einstein statistics, and the structure is frozen at every temperature. Anharmonicity, the long free paths of sound waves, any electrons' heat and a film's interfaces are left out.", "known_error": "It usually reads low, and it failed its check on changes. For about 35 chalcogenide glasses and films at room temperature, it gave a median of about 0.75 of the measured value, and 0.6 to 1.15 for eight in ten. Most bulk selenides read about 0.7, as did Ge₂Sb₂Te₅, the best-measured film, while one laboratory's films and two Te-rich glasses mostly read high. It followed the changes among bulk Ge–Ga–Se glasses, but among like tellurides it did worse than assuming none. Other temperatures are unchecked, and many such glasses soften or crystallise below 600 K.", "cautions": ["Some of these results are doubtful; see the notes after them."], "at_300_k_w_per_m_k": 0.186, "along_x_y_and_z_at_300_k_w_per_m_k": [0.18, 0.199, 0.178], "by_temperature_w_per_m_k": {"100 K": 0.169, "150 K": 0.179, "200 K": 0.183, "250 K": 0.185, "300 K": 0.186, "400 K": 0.187, "500 K": 0.188, "600 K": 0.188}, "notes_on_the_results": {"cautions": ["In this cell, some interpolated modes away from Γ are imaginary, and are left out.", "In this cell, halving or doubling the Gaussian changes the value at 300 K by 20%.", "In this cell, halving or doubling the Gaussian changes the value at 100 K by 23%."]}}, "notes_on_the_results": {"remarks": ["3 of the 6 melts showed Bragg peaks at first, and ended amorphous only when cooled again, faster."]}, "run_times": ["r²SCAN+rVV10 relaxation, perturbation theory and Allen–Feldman sums in our DFT code (100 atoms): 828 s on 16 vCPUs (AMD EPYC)."]}